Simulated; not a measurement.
{"series": "NH₂ on the dangling bonds in a stack of nitrided SiO₂ on Si(001)", "what_changes": "the site", "about": "These values are gathered from the members' own records, and the series may have further members that aren't given here. A pair of members is compared in the methods that have both. The methods disagree on it if two put it in opposite orders, each by more than any stated margin, and it's otherwise too close to tell if one is within that margin. Signs are counted likewise. A percentage is null where the mean size is within the margin. Agreement between methods doesn't show that they're right.", "quantities": [{"quantity": "the binding energy against the free atoms or radicals, in eV, with the Fermi level at mid-gap in Si", "methods_and_checks": ["Plane-wave PAW DFT, with waves that fade out about a cutoff of 510 eV and end at 561, the one k-point (¼, ¼, ¼) and 0.01 eV of Gaussian smearing. The meta-GGA r²SCAN and the screened hybrid HSE06 each relaxed all the atoms, at a fixed lattice. The learned potential PET-MAD proposed the forms. Each defect is in its lowest held charge, and a group such as OH is whole unless a note says otherwise. A layer's band edges are calculated apart, in the same functional on a k-mesh, and lined up by the potential at its inner atoms. They are the bulk material's, and lack a thin layer's confinement, though a monolayer's are those of the lone sheet. A crystal's have r²SCAN's shift from spin–orbit coupling, which nothing else has, and a glass's lie in the tails of its bands. Against 10 measured activation energies of H₂'s reaction with dangling bonds and of the H's loss, with zero-point terms, HSE06 was 0.35 eV off on average (16% of their size). That missed our marks, but beat predicting no change between like cases. The others' mean misses were: HISS 0.36 eV (17%), r²SCAN 0.39 eV (18%). At the Si and Ge of a channel, its barriers counted from H₂ in the gas were on average 0.33 eV too low (21%), and its energies to free an H atom 0.48 eV too high (18%). Some of the measured barriers count from H₂ dissolved in the oxide, which could move that first error by 0.1 eV (6%) either way. Those are all in Si, SiGe, SiC or SiO₂, and no other material's, passivant's or step's energy was checked. r²SCAN's anharmonic X–H stretches were on average 2.6% from 12 measured ones, some of them on free surfaces. That failed our check, as it did no better between like cases than predicting no change. Against 10 measured levels of dangling bonds at Si and SiC under SiO₂, HSE06 was 0.58 eV off on average (28% of the gap). That failed our check, as it did no better between like cases than predicting no change. On Si its +1/0 levels were on average 0.31 eV too low (28%), and its 0/−1 levels 0.13 eV too high (12%). On SiC those of a C adatom over a second-layer C, which may not be the measured centre, were 2.01 eV too high (62%). Against 46 measured levels of main-group defects in bulk crystals, placed in the middle of such stacks' channels, HSE06 gave a value for 43, and was 0.13 eV off on average (7% of the gap). That missed our marks, but beat predicting no change between like cases. Against 24 measured levels of transition metals placed likewise, HSE06 was 0.18 eV off on average (13% of the gap). That passed our check. Against 9 measured levels in insulators, which are less surely assigned, HSE06 gave a value for 7, and was 0.54 eV off on average (8% of the insulator's calculated gap), mostly too low. That missed our marks, but beat predicting no change between like cases. Against 36 measured valence offsets at insulators, HSE06 was 0.73 eV off on average (36% of their size), mostly too low. That missed our marks, but beat predicting no change between like cases. HSE06's isotropic hyperfine couplings were a median of 22% from 9 measured ones. That missed our marks, but beat predicting no change between like cases."], "members": [{"member": "a dangling bond on Si, backed by three O, at H148, 5.9 Å into the amorphous SiO₂ from interface 1, Si(001) under nitrided SiO₂", "note": "The stack was built round an H atom at this site, so a larger passivant may have less room than one that was there as the insulator grew.", "HSE06": 4.12, "HISS": 4.29, "r²SCAN": 4.18}, {"member": "a dangling bond on Si, backed by three Si, at H133, 1.4 Å into the Si from interface 1, Si(001) under nitrided SiO₂", "note": "The stack was built round an H atom at this site, so a larger passivant may have less room than one that was there as the insulator grew.", "HSE06": 3.74, "HISS": 3.81, "r²SCAN": 3.73}], "agreement": {"margin": 0.05, "all methods": {"on_each_member's_sign": {"agree": 2, "disagree": 0}, "on_each_pair's_order": {"agree": 1, "disagree": 0}}, "HISS against HSE06": {"on_each_member's_sign": {"agree": 2, "disagree": 0}, "on_each_pair's_order": {"agree": 1, "disagree": 0}, "mean_difference": 0.12, "mean_absolute_difference_as_percent_of_the_mean_size": 3.1, "mean_absolute_difference_in_changes_between_members_as_percent_of_their_mean_size": 26.3}, "r²SCAN against HSE06": {"on_each_member's_sign": {"agree": 2, "disagree": 0}, "on_each_pair's_order": {"agree": 1, "disagree": 0}, "mean_difference": 0.025, "mean_absolute_difference_as_percent_of_the_mean_size": 0.9, "mean_absolute_difference_in_changes_between_members_as_percent_of_their_mean_size": 18.4}}}, {"quantity": "the energy that passivation takes up, in eV, with atoms exchanged with their elements and the Fermi level at mid-gap in Si", "methods_and_checks": ["Plane-wave PAW DFT, with waves that fade out about a cutoff of 510 eV and end at 561, the one k-point (¼, ¼, ¼) and 0.01 eV of Gaussian smearing. The meta-GGA r²SCAN and the screened hybrid HSE06 each relaxed all the atoms, at a fixed lattice. The learned potential PET-MAD proposed the forms. Each defect is in its lowest held charge, and a group such as OH is whole unless a note says otherwise. A layer's band edges are calculated apart, in the same functional on a k-mesh, and lined up by the potential at its inner atoms. They are the bulk material's, and lack a thin layer's confinement, though a monolayer's are those of the lone sheet. A crystal's have r²SCAN's shift from spin–orbit coupling, which nothing else has, and a glass's lie in the tails of its bands. Against 10 measured activation energies of H₂'s reaction with dangling bonds and of the H's loss, with zero-point terms, HSE06 was 0.35 eV off on average (16% of their size). That missed our marks, but beat predicting no change between like cases. The others' mean misses were: HISS 0.36 eV (17%), r²SCAN 0.39 eV (18%). At the Si and Ge of a channel, its barriers counted from H₂ in the gas were on average 0.33 eV too low (21%), and its energies to free an H atom 0.48 eV too high (18%). Some of the measured barriers count from H₂ dissolved in the oxide, which could move that first error by 0.1 eV (6%) either way. Those are all in Si, SiGe, SiC or SiO₂, and no other material's, passivant's or step's energy was checked. r²SCAN's anharmonic X–H stretches were on average 2.6% from 12 measured ones, some of them on free surfaces. That failed our check, as it did no better between like cases than predicting no change. Against 10 measured levels of dangling bonds at Si and SiC under SiO₂, HSE06 was 0.58 eV off on average (28% of the gap). That failed our check, as it did no better between like cases than predicting no change. On Si its +1/0 levels were on average 0.31 eV too low (28%), and its 0/−1 levels 0.13 eV too high (12%). On SiC those of a C adatom over a second-layer C, which may not be the measured centre, were 2.01 eV too high (62%). Against 46 measured levels of main-group defects in bulk crystals, placed in the middle of such stacks' channels, HSE06 gave a value for 43, and was 0.13 eV off on average (7% of the gap). That missed our marks, but beat predicting no change between like cases. Against 24 measured levels of transition metals placed likewise, HSE06 was 0.18 eV off on average (13% of the gap). That passed our check. Against 9 measured levels in insulators, which are less surely assigned, HSE06 gave a value for 7, and was 0.54 eV off on average (8% of the insulator's calculated gap), mostly too low. That missed our marks, but beat predicting no change between like cases. Against 36 measured valence offsets at insulators, HSE06 was 0.73 eV off on average (36% of their size), mostly too low. That missed our marks, but beat predicting no change between like cases. HSE06's isotropic hyperfine couplings were a median of 22% from 9 measured ones. That missed our marks, but beat predicting no change between like cases."], "members": [{"member": "a dangling bond on Si, backed by three O, at H148, 5.9 Å into the amorphous SiO₂ from interface 1, Si(001) under nitrided SiO₂", "note": "The stack was built round an H atom at this site, so a larger passivant may have less room than one that was there as the insulator grew.", "HSE06": -2.64, "HISS": -2.93, "r²SCAN": -2.7}, {"member": "a dangling bond on Si, backed by three Si, at H133, 1.4 Å into the Si from interface 1, Si(001) under nitrided SiO₂", "note": "The stack was built round an H atom at this site, so a larger passivant may have less room than one that was there as the insulator grew.", "HSE06": -2.26, "HISS": -2.46, "r²SCAN": -2.25}], "agreement": {"margin": 0.05, "all methods": {"on_each_member's_sign": {"agree": 2, "disagree": 0}, "on_each_pair's_order": {"agree": 1, "disagree": 0}}, "HISS against HSE06": {"on_each_member's_sign": {"agree": 2, "disagree": 0}, "on_each_pair's_order": {"agree": 1, "disagree": 0}, "mean_difference": -0.245, "mean_absolute_difference_as_percent_of_the_mean_size": 10.0, "mean_absolute_difference_in_changes_between_members_as_percent_of_their_mean_size": 23.7}, "r²SCAN against HSE06": {"on_each_member's_sign": {"agree": 2, "disagree": 0}, "on_each_pair's_order": {"agree": 1, "disagree": 0}, "mean_difference": -0.025, "mean_absolute_difference_as_percent_of_the_mean_size": 1.4, "mean_absolute_difference_in_changes_between_members_as_percent_of_their_mean_size": 18.4}}}]}